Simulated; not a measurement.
{"formula": "Zr4BS3", "space_group": "Cmmm", "property": "electric field gradients and quadrupole couplings", "method": {"name": "r²SCAN", "program": "dft", "known_error": "In our tests on 74 crystals, 83 quadrupole couplings of various elements lay typically 10% from the measured ones, and within 25% four times in five, though small ones can be far off."}, "notes": ["The gradients are for atoms at rest. Vzz is the tensor's principal value of largest size. A coupling is the size of eQVzz/h, for the isotope's tabulated quadrupole moment Q (Stone, IAEA, INDC(NDS)-0833, 2021). A site's number counts its element's sites in the structure's order."], "values": {"sites": {"Zr1": {"Vzz_1e21_V_per_m2": 4.64, "asymmetry": 0.5, "isotope": "91Zr", "quadrupole_coupling_size_MHz": 19.7, "highest_NQR_line_MHz": 5.66}, "Zr2": {"Vzz_1e21_V_per_m2": -5.53, "asymmetry": 0.13, "isotope": "91Zr", "quadrupole_coupling_size_MHz": 23.5, "highest_NQR_line_MHz": 7.04}, "B": {"Vzz_1e21_V_per_m2": 0.21, "asymmetry": 0.79, "Vzz_axis": "along a", "isotope": "11B", "quadrupole_coupling_size_MHz": 0.204, "highest_NQR_line_MHz": 0.112}, "S1": {"Vzz_1e21_V_per_m2": -0.94, "asymmetry": 0.02, "isotope": "33S", "quadrupole_coupling_size_MHz": 1.58, "highest_NQR_line_MHz": 0.79}, "S2": {"Vzz_1e21_V_per_m2": 0.71, "asymmetry": 0.72, "isotope": "33S", "quadrupole_coupling_size_MHz": 1.2, "highest_NQR_line_MHz": 0.649}}}, "structure": {"cell": {"a": 7.438, "b": 10.417, "c": 3.603}, "sites": [["Zr", "4g", 0.2856, 0, 0], ["Zr", "4j", 0, 0.2776, 0.5], ["B", "2c", 0.5, 0, 0.5], ["S", "2d", 0, 0, 0.5], ["S", "4e", 0.25, 0.25, 0]], "relaxed_in": "r²SCAN", "starting_structure": "a calculated one from the Alexandria database"}, "ground_state": {"method": "r²SCAN", "program": "dft", "energy_above_hull_meV_per_atom": 70, "magnetic_order": "none"}, "notes_on_the_results": {"notes": ["By Löwdin's projections, B's p orbital along the axis of Vzz holds 0.93 electrons, and the two across it 0.93 each on average. These counts move charge from anions to cations, so they compare only between sites with like neighbours, and to about 0.03 electron. In our tests an imbalance of under 0.2 electron followed the gradient poorly.", "At Zr1, Zr2, S1 and S2, a coarser mesh of k-points may change the gradient by up to a quarter, or by 0.04 × 10²¹ V/m² where it is small."]}, "run_times": {"this_property": ["r²SCAN single point with electric field gradients, 2 runs (8 atoms): 9 s (1,296 k-points) and 16 s (2,880 k-points) on 16 vCPUs (AMD EPYC).", "r²SCAN single point (8 atoms, 660 k-points): 15 s on 4 vCPUs (AMD EPYC).", "Together these used 7.7 vCPU-minutes."]}}